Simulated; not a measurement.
{"formula": "Nb2RhAu", "space_group": "P4/mmm", "property": "Bader charges", "method": {"name": "r²SCAN, with Bader's analysis of the density", "program": "our DFT code", "known_error": "In our tests on over 100 crystals, our DFT code's and VASP's mean charges of an element differed by 0.01 e in the median, and by about 0.3 e at most, in perchlorates, where our DFT code's match a calculation with all the electrons."}, "notes": ["A Bader charge is not an oxidation state: in a salt it's usually smaller, and in an alloy it also counts how the atoms share the space.", "Our own script averages the atoms' charges, and gives any maximum of the density on a bond between two like atoms of a non-metal or metalloid to those atoms.", "Electrons between the atoms, as in an electride, count as an atom's unless the density has a maximum there.", "The values leave out spin–orbit coupling."], "values": {"mean_charges_e": {"Nb": 0.99, "Rh": -1.03, "Au": -0.94}, "mean_basin_volumes_Å3": {"Nb": 14.1, "Rh": 17.4, "Au": 20.2}}, "structure": {"cell": {"a": 2.831, "c": 8.22}, "sites": [["Nb", "2g", 0, 0, 0.2332], ["Rh", "1c", 0.5, 0.5, 0], ["Au", "1d", 0.5, 0.5, 0.5]], "relaxed_in": "r²SCAN", "starting_structure": "a calculated one from the Alexandria database"}, "ground_state": {"method": "r²SCAN", "program": "our DFT code", "energy_above_hull_meV_per_atom": 14, "magnetic_order": "none"}, "run_times": {"this_property": ["Our DFT code, r²SCAN single point with Bader charges (4 atoms, 3,240 k-points): 20 s on 4 vCPUs (AMD EPYC)."]}}